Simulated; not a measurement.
{"formula": "RuP3", "space_group": "P-1", "property": "relaxed structure and formation energy", "method": {"name": "r²SCAN", "program": "dft", "known_error": "On compounds other than oxides and halides in our tests, it missed measured formation enthalpies by 0.06 eV per atom and volumes by 1.6% on average. Its competing phases and elements may have used any of our builds. Put on one zero, their energies agreed within 0.13 meV per atom in nine of ten, but about one magnetic run in fifty ended in another state."}, "notes": ["A learned potential took the relaxation's first steps, and DFT finished it. No distortion of lower symmetry was looked for, except any that an order of spins or orbitals brings, so the crystal may be unstable against one.", "The hull is built from a list of measured and predicted phases of these elements, in the same method. Most of those were relaxed by a learned potential and then loosely by DFT, which in a few left the potential's cell as it was.", "In our tests the cohesive energies of 22 transition metals missed by 0.4 eV per atom on average, and a compound carries its elements' errors in proportion.", "A label such as Ru1 counts that element's sites, in the structure's order.", "The formation energy is relative to hcp Ru and black P (measured enthalpies usually start from red P or else from white P, which lies higher).", "The gap in r²SCAN is typically 20 to 30% too narrow, by our tests."], "values": {"formation_energy_eV_per_atom": -0.606, "energy_above_hull_meV_per_atom": 0, "cohesive_energy_eV_per_atom": 4.72, "band_gap_eV": 1.18, "gap_is_direct": false, "least_direct_gap_eV": 1.34, "density_g_per_cm3": 5.26, "volume_Å3_per_atom": 15.3, "magnetic_order": "none", "dimensions_of_bonding": 3, "is_polar": false, "nearest_neighbours_Å": {"P–P": 2.18, "Ru–P": 2.29}, "neighbours": {"Ru1 and Ru2": "6 P at 2.29 to 2.42 Å and 1 Ru at 2.81 to 2.89 Å [RuP₆ octahedron, angles 74 to 108°]", "P1 and P4": "3 P at 2.19 to 2.23 Å and 1 Ru at 2.29 to 2.40 Å", "P2 and P5": "1 P at 2.21 Å and 3 Ru at 2.34 to 2.42 Å", "P3 and P6": "2 P at 2.18 to 2.21 Å and 2 Ru at 2.36 to 2.41 Å"}, "lowest_mixture_of_other_formulas": [{"formula": "RuP4", "space_group": "P-1", "share_of_atoms": 0.625, "formation_energy_eV_per_atom": -0.53, "structure_is_from": "the Materials Project"}, {"formula": "RuP2", "space_group": "Pnnm", "share_of_atoms": 0.375, "formation_energy_eV_per_atom": -0.69, "structure_is_from": "the Materials Project"}], "energy_above_that_mixture_meV_per_atom": -16}, "structure": {"cell": {"a": 5.895, "b": 5.953, "c": 8.118, "alpha": 68.66, "beta": 70.26, "gamma": 72.78}, "sites": [["Ru", "2i", 0.2232, 0.3664, 0.0437], ["Ru", "2i", 0.2726, 0.0699, 0.6278], ["P", "2i", 0.1604, 0.7815, 0.3424], ["P", "2i", 0.1774, 0.6619, 0.7658], ["P", "2i", 0.1825, 0.0519, 0.9409], ["P", "2i", 0.3068, 0.4713, 0.5521], ["P", "2i", 0.3297, 0.0814, 0.3195], ["P", "2i", 0.3476, 0.6832, 0.0855]], "relaxed_in": "r²SCAN", "before_relaxation": {"source": "a calculated one from the Materials Project", "space_group": "P-1", "cell": {"a": 5.891, "b": 5.947, "c": 8.11, "alpha": 68.66, "beta": 70.27, "gamma": 72.79}, "sites": [["Ru", "2i", 0.2232, 0.3661, 0.0436], ["Ru", "2i", 0.2723, 0.0703, 0.6277], ["P", "2i", 0.1611, 0.7815, 0.3422], ["P", "2i", 0.1776, 0.662, 0.7655], ["P", "2i", 0.1823, 0.0516, 0.941], ["P", "2i", 0.3068, 0.4722, 0.5518], ["P", "2i", 0.3296, 0.081, 0.3196], ["P", "2i", 0.3473, 0.6838, 0.0855]]}}, "notes_on_the_results": {"notes": ["Through its 6 P, Ru1 shares edges with 2 Ru, and corners with 5 Ru (Ru–P–Ru 117 to 139°). Through its 6 P, Ru2 shares an edge with 1 Ru, and corners with 5 Ru (Ru–P–Ru 117 to 139°).", "Learned potentials relaxed some other structures of this formula and put them higher, and DFT didn't calculate them. The nearest is in space group Pnma, and is estimated to lie about 80 meV per atom higher.", "The relaxed crystal is itself among the listed phases, one from the Materials Project, and the Materials Project or the COD lists a sample in its space group.", "No moments survive from a start with parallel spins.", "The band gap is indirect, from Γ to a point near k = (0.17, 0.32, 0.49). The least direct gap lies at Γ. Here k is in the reciprocal axes of the conventional cell."]}, "run_times": {"relaxation_and_ground_state": ["r²SCAN single point, 2 runs (16 atoms): 9 s (48 k-points, spin-polarised) and 9 s (196 k-points) on 16 vCPUs (AMD EPYC).", "r²SCAN relaxation (16 atoms, 48 k-points, 6 steps): 7 s on 16 vCPUs (AMD EPYC).", "r²SCAN single point with band energies, 3 runs (16 atoms, 48 k-points): from 5 s (bands at 30 k-points) to 8 s (bands at 180 k-points) on 16 vCPUs (AMD EPYC), summing to 20 s.", "Together these used 12 vCPU-minutes."]}}